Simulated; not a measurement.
{"formula": "Fe2Ni9Sn", "space_group": "P4/mmm", "property": "magnetic ground state among collinear orders", "method": {"name": "r²SCAN", "program": "dft", "known_error": "On metals of V to Ni other than oxides and halides in our tests, it told rightly whether a magnet has a net moment or is an antiferromagnet in 82 of 96, made strong magnets' net moments 14% too large on average, and gave moments to 13 of 22 that have no magnetic order. Its competing phases and elements may have used any of our builds. Put on one zero, their energies agreed within 0.13 meV per atom in nine of ten, but about one magnetic run in fifty ended in another state."}, "notes": ["The moments are spins alone, and a site's is that within a sphere whose radius is about 0.4 of its atom's shortest bond.", "A label such as Ni1 counts that element's sites, in the structure's order.", "The values with spin–orbit coupling rest on a further run, with no atom moved and the spins started along c. All the others leave it out.", "Moments that are too large can reverse the polarisation's sign, as they do in iron.", "r²SCAN puts the magnetic metals Cr, Fe and Co too low in energy beside many of their compounds, so one that has been made can seem unstable, most of all where that element is among its competing phases.", "In our tests r²SCAN made most magnetic metals' net moments too large, a few by over half. A weak moment can be several times too large, and even a large one may not be real."], "caution": "Some of these results are doubtful; see the notes after them.", "values": {"magnetic_order": "ferromagnetic", "kind_of_order_is_decided_in_this_method": false, "net_moment_μB_per_formula_unit": 11.48, "magnetisation_T": 0.97, "site_moments_μB": {"Fe": 3.22, "Ni1": 0.24, "Ni2": 0.83, "Ni3": 0.78, "Ni4": 0.59}, "spin_polarisation_at_fermi_level_percent": -54, "with_spin_orbit": {"sizes_of_spin_moments_μB": {"Fe": 3.22, "Ni": {"from": 0.25, "to": 0.83}}, "net_spin_moment_μB_per_formula_unit": 11.52}, "without_it_on_the_same_k_points": {"sizes_of_spin_moments_μB": {"Fe": 3.22, "Ni": {"from": 0.26, "to": 0.83}}, "net_spin_moment_μB_per_formula_unit": 11.53}, "list_of_orders": [{"order": "parallel spins", "energy_meV_per_magnetic_atom": 0}, {"order": "spins opposed in none of the Fe–Fe pairs at 3.44 Å, none at 3.58 Å and all at 7.26 Å", "energy_meV_per_magnetic_atom": 1.0}, {"order": "spins opposed in all of the Fe–Fe pairs at 3.44 Å, none at 3.58 Å and none at 7.26 Å", "energy_meV_per_magnetic_atom": 45}, {"order": "spins opposed in all of the Fe–Fe pairs at 3.44 Å, none at 3.58 Å and all at 7.26 Å", "energy_meV_per_magnetic_atom": 45}]}, "structure": {"cell": {"a": 3.587, "c": 10.673}, "sites": [["Fe", "2g", 0, 0, 0.3394], ["Ni", "1c", 0.5, 0.5, 0], ["Ni", "2e", 0, 0.5, 0.5], ["Ni", "2h", 0.5, 0.5, 0.3389], ["Ni", "4i", 0, 0.5, 0.1811], ["Sn", "1a", 0, 0, 0]], "relaxed_in": "r²SCAN", "starting_structure": "a calculated one from the Alexandria database"}, "ground_state": {"method": "r²SCAN", "program": "dft", "energy_above_hull_meV_per_atom": 18}, "notes_on_the_results": {"notes": ["By their coarse meshes of k-points, the list's energies can be several meV off.", "The polarisation is averaged over about 0.1 eV, and is negative since it favours the minority spin.", "The magnetic order is undecided, since the lowest states are too close to rank with confidence. One of them has opposed spins and no net moment, and the values are for another.", "This is the lowest state found from 15 collinear starts. The list's distances and energies, per magnetic atom, are from rougher runs with fewer k-points, on the structure relaxed from parallel spins. With the two compared states relaxed and with the full k-points, the best other state lies 2.2 meV per magnetic atom higher. The list leaves out further states, from +49 up. The atoms that count as magnetic here are all of the Fe and 8/9 of the Ni."]}}